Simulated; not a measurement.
{"subject": "a clean grain boundary", "material": "Ir (fcc)", "boundary": "Σ39 (752)[-111] symmetric tilt boundary", "method": "Plane-wave PAW DFT in our DFT code, at 0 K, without vibrations or spin–orbit coupling. The cell is a periodic bicrystal of 110 atoms, with two equivalent boundaries about 12 Å apart. r²SCAN relaxed its atoms (to 0.01 eV/Å, from a shaken start in place of the program's test for saddles) and its third vector, with the other two held at r²SCAN's bulk lattice. The boundary's energy is the bicrystal's excess over the perfect crystal, on the same k-points in the plane. The work of separation is the energy to part one boundary into two faces in the same repeat, so it has no plastic work and no larger reconstruction. The faces are as the cut leaves them, and may keep part of the boundary. r²SCAN relaxed the faces on a coarser mesh, and their energy is on the bicrystal's. The values in PBEsol and RPBE are single points on r²SCAN's structures, scaled evenly to each method's own bulk volume. The bicrystal's mesh has 60 k-points, a Gaussian smearing of 0.15 eV is extrapolated to none, and the smooth cutoff's middle is 570 eV in r²SCAN, 450 eV in PBEsol and 450 eV in RPBE. The search for lower electronic states was on for these energies.", "search": "Potentials only proposed the structures. 583 trials, many with annealing, varied the grains' slide and the boundary's number of atoms, in repeats of up to 2 coincidence cells. Most ran on the learned potential NEP89, and the learned potential PET-MAD ranked the best. The first two searches, which were independent, ended on the same energy. r²SCAN relaxed 4 candidates, and this is the lowest that ended soundly, or the simplest within 0.003 J/m² plus 0.7% of it. The cut is the weakest that the potential found among 102 flat and wavy ones, with the two weakest compared in r²SCAN.", "lab_check": "This sort missed its lab check, of clean boundaries in metals. The median of three of our higher-energy boundaries stood for a polycrystal. The energies were measured hot, and ours are at 0 K. Works of separation are unchecked.", "our_tests": "These are of samples from all our crystals. Of 62 boundaries searched again, about three times as long and from other seeds, 4 fell by 3 to 5% in energy and no other by over 1%. In 30, grains 1.7 times as thick changed the energy by 1.3% on average (at most 6.5%), and the excess volume by 0.03 Å (10% of its mean). Relaxing 13 again, with no symmetry and the program's own tolerances and test for saddles, left 12 within 0.5%, while one grain of the other transformed. On six, VASP's r²SCAN was within 3% of our DFT code's in the work of separation, and in the energy within 4%, or 0.003 J/m² for a twin of 0.02.", "geometry": {"relation": "The upper grain is the lower one turned by 180° about the boundary's normal.", "disorientation_deg": 32.2, "lower_grain's_directions": {"x": "[-111]", "y": "[1-34]"}, "r²SCAN_lattice_constants_A": [3.845, 3.845, 3.845], "in_series": ["symmetric tilt about [-111], at 32.2° (the tilt angle, which is 0° on (110))"]}, "boundary_energy_J_m2": {"r²SCAN": 1.824, "PBEsol": 1.994, "RPBE": 1.67}, "work_of_separation_J_m2": {"r²SCAN": 4.45, "PBEsol": 4.71, "RPBE": 3.58}, "agreement": "The methods agree on the sign of the boundary's energy, and span 18% of r²SCAN's value. The methods agree on the sign of the work of separation, and span 25% of r²SCAN's value.", "r²SCAN_form": {"about": "A bond joins atoms within 3.28 Å. An atom is disturbed if its nearest shells, of twelve or more atoms, lie, as a root mean square, over a tenth of the shortest bond from their places in either grain. A hole's radius is the distance from its middle to the nearest nucleus. Counts are for one boundary.", "excess_volume_A3_per_A2": 0.34, "repeat_in_coincidence_cells": 1, "repeat's_area_A2": 65.3, "the_boundary's_plane_is": "no mirror or glide plane", "disturbed_atoms_per_nm2": 36.8, "net_bonds_missing_per_nm2": 29.1, "bonds_cut_in_separation_per_nm2": 30.6, "shortest_distances_A": {"bicrystal": {"Ir–Ir": 2.44}, "bulk": {"Ir–Ir": 2.72}}, "roomiest_hole's_radius_A": {"bicrystal": 2.31, "bulk": 1.92}}, "r²SCAN_sites": {"about": "The 12 most disturbed of the boundary's unlike sites, and then the bulk's.", "columns": ["element", "height_over_the_boundary_A", "in_each_repeat", "bonds", "shortest_bond_A", "mean_bond_A", "voronoi_volume_A3", "bader_charge_e"], "rows": [["Ir", 0.47, 1, 9, 2.51, 2.61, 14.3, -0.03], ["Ir", 0.58, 1, 9, 2.49, 2.65, 15.3, -0.02], ["Ir", -0.54, 1, 9, 2.58, 2.66, 15.7, -0.03], ["Ir", -0.62, 1, 10, 2.44, 2.78, 15.9, 0.03], ["Ir", -0.5, 1, 9, 2.55, 2.61, 14.4, -0.03], ["Ir", 0.77, 1, 10, 2.52, 2.72, 15.4, 0.01], ["Ir", -0.95, 1, 10, 2.49, 2.71, 15.6, 0.02], ["Ir", -1.13, 1, 9, 2.52, 2.69, 16.1, 0.0], ["Ir", 1.15, 1, 10, 2.44, 2.72, 15.7, -0.01], ["Ir", 0.93, 1, 10, 2.58, 2.7, 15.6, 0.01], ["Ir", -1.41, 1, 10, 2.52, 2.69, 15.0, -0.02], ["Ir", 1.6, 1, 10, 2.65, 2.7, 15.8, -0.02], ["Ir", "bulk", null, 12, 2.72, 2.72, 14.2, 0.0]]}, "r²SCAN_other_forms": [{"repeat_in_coincidence_cells": 1, "boundary_energy_J_m2": 1.884, "excess_volume_A3_per_A2": 0.36}, {"repeat_in_coincidence_cells": 1, "boundary_energy_J_m2": 1.92, "excess_volume_A3_per_A2": 0.41}], "r²SCAN_structure": {"about": "The relaxed bicrystal, in Cartesian Å. One boundary lies at z = 12.31, and the other at about 0.", "cell": [[6.66, 0.0, 0.0], [0.0, 9.803, 0.0], [0.0, 0.0, 24.63]], "atoms": ["Ir 4.99 4.15 0.47", "Ir 0.55 0.01 0.58", "Ir 2.89 5.81 0.77", "Ir 5.09 1.62 0.93", "Ir 0.68 7.30 1.15", "Ir 2.81 3.01 1.40", "Ir 5.01 8.74 1.60", "Ir 0.57 4.59 1.88", "Ir 2.81 0.41 1.97", "Ir 5.06 6.12 2.23", "Ir 0.61 1.92 2.47", "Ir 2.83 7.59 2.67", "Ir 5.04 3.42 2.94", "Ir 0.61 9.10 3.09", "Ir 2.84 4.96 3.35", "Ir 5.04 0.79 3.56", "Ir 0.62 6.47 3.78", "Ir 2.83 2.30 3.99", "Ir 5.06 7.98 4.19", "Ir 0.62 3.81 4.45", "Ir 2.82 9.47 4.64", "Ir 5.05 5.33 4.88", "Ir 0.61 1.18 5.10", "Ir 2.85 6.84 5.29", "Ir 5.05 2.67 5.53", "Ir 0.61 8.34 5.72", "Ir 2.83 4.18 5.95", "Ir 5.05 0.05 6.17", "Ir 0.62 5.73 6.39", "Ir 2.83 1.57 6.61", "Ir 5.05 7.24 6.79", "Ir 0.60 3.07 7.05", "Ir 2.82 8.73 7.23", "Ir 5.05 4.58 7.45", "Ir 0.62 0.44 7.69", "Ir 2.83 6.09 7.89", "Ir 5.05 1.92 8.13", "Ir 0.61 7.61 8.33", "Ir 2.83 3.44 8.57", "Ir 5.06 9.12 8.78", "Ir 0.63 4.97 9.03", "Ir 2.83 0.80 9.25", "Ir 5.07 6.48 9.37", "Ir 0.63 2.30 9.64", "Ir 2.82 7.99 9.84", "Ir 5.04 3.79 10.06", "Ir 0.62 9.51 10.36", "Ir 2.90 5.33 10.47", "Ir 5.06 1.22 10.80", "Ir 0.62 6.96 10.90", "Ir 2.81 2.64 11.19", "Ir 4.94 8.21 11.37", "Ir 0.42 3.77 11.70", "Ir 2.85 0.07 11.77", "Ir 5.17 5.71 11.82", "Ir 1.67 5.65 12.78", "Ir 6.11 9.79 12.90", "Ir 3.77 4.00 13.09", "Ir 1.57 8.19 13.25", "Ir 5.98 2.50 13.47", "Ir 3.85 6.79 13.72", "Ir 1.65 1.06 13.92", "Ir 6.09 5.22 14.20", "Ir 3.85 9.39 14.29", "Ir 1.60 3.68 14.55", "Ir 6.05 7.88 14.79", "Ir 3.83 2.21 14.99", "Ir 1.62 6.39 15.25", "Ir 6.04 0.70 15.41", "Ir 3.82 4.85 15.67", "Ir 1.62 9.01 15.88", "Ir 6.04 3.33 16.10", "Ir 3.83 7.51 16.30", "Ir 1.60 1.82 16.51", "Ir 6.04 5.99 16.76", "Ir 3.84 0.33 16.95", "Ir 1.61 4.48 17.19", "Ir 6.05 8.63 17.42", "Ir 3.81 2.96 17.61", "Ir 1.61 7.13 17.84", "Ir 6.05 1.46 18.04", "Ir 3.83 5.62 18.27", "Ir 1.61 9.75 18.48", "Ir 6.04 4.08 18.71", "Ir 3.83 8.24 18.92", "Ir 1.61 2.56 19.11", "Ir 6.06 6.73 19.36", "Ir 3.83 1.07 19.54", "Ir 1.61 5.23 19.77", "Ir 6.04 9.36 20.01", "Ir 3.83 3.71 20.21", "Ir 1.61 7.89 20.45", "Ir 6.05 2.19 20.65", "Ir 3.83 6.36 20.88", "Ir 1.60 0.69 21.10", "Ir 6.03 4.84 21.34", "Ir 3.83 9.00 21.56", "Ir 1.59 3.32 21.69", "Ir 6.03 7.50 21.95", "Ir 3.84 1.81 22.16", "Ir 1.62 6.02 22.37", "Ir 6.04 0.29 22.67", "Ir 3.76 4.47 22.78", "Ir 1.60 8.58 23.11", "Ir 6.04 2.84 23.22", "Ir 3.85 7.16 23.50", "Ir 1.72 1.59 23.68", "Ir 6.23 6.04 24.01", "Ir 3.81 9.73 24.09", "Ir 1.49 4.09 24.13"]}, "run_times": ["search for the boundary's low forms, on the learned potential NEP89 (in LAMMPS) and the learned potential PET-MAD, 2 runs: 531 to 558 s each on 16 vCPUs (AMD EPYC, Intel Xeon).", "r²SCAN relaxation of the bulk, in our DFT code (1 atoms): 14 s on 16 vCPUs (AMD EPYC).", "r²SCAN relaxation of one form of the boundary, with single points of it and of the perfect crystal, in our DFT code, 3 runs (110 atoms): 999 to 1,759 s each on 16 vCPUs (AMD EPYC).", "r²SCAN relaxation of one form of the boundary, with single points of it and of the perfect crystal, in our DFT code (220 atoms): 1,231 s on 32 vCPUs (AMD EPYC).", "r²SCAN single points of the bicrystal and the perfect crystal, in our DFT code, 3 runs (110 atoms): 2,279 to 2,747 s each on 32 vCPUs (AMD EPYC, Intel Xeon).", "search for the weakest cut, on the learned potential PET-MAD (110 atoms): 95 s on 16 vCPUs (Intel Xeon).", "r²SCAN relaxation and single point of the cleaved cell, in our DFT code, 2 runs (110 atoms): 1,950 to 2,489 s each on 32 vCPUs (AMD EPYC).", "PBEsol relaxation of the bulk, in our DFT code (1 atoms): 16 s on 16 vCPUs (AMD EPYC).", "PBEsol single points of the bicrystal and the perfect crystal, in our DFT code, in which at least one calculation stopped for want of memory: 1,294 s on 16 vCPUs (AMD EPYC).", "PBEsol single points of the bicrystal and the perfect crystal, in our DFT code (110 atoms): 1,094 s on 32 vCPUs (AMD EPYC).", "PBEsol single point of the cleaved cell, in our DFT code (110 atoms): 689 s on 32 vCPUs (AMD EPYC).", "RPBE relaxation of the bulk, in our DFT code (1 atoms): 12 s on 16 vCPUs (AMD EPYC).", "RPBE single points of the bicrystal and the perfect crystal, in our DFT code, in which at least one calculation stopped for want of memory: 990 s on 16 vCPUs (AMD EPYC).", "RPBE single points of the bicrystal and the perfect crystal, in our DFT code (110 atoms): 1,095 s on 32 vCPUs (AMD EPYC).", "RPBE single point of the cleaved cell, in our DFT code (110 atoms): 650 s on 32 vCPUs (AMD EPYC)."]}